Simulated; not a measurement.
{"property": "XPS core-level shifts at a defect", "host": "fluorite CaF₂", "formula": "CaF2", "space_group": "Fm-3m", "defect": "a vacancy of F next to an interstitial H", "symbol": "v_F–H_i(0)", "charge": 0, "series": ["Core-level shifts of the host's atoms around an interstitial guest next to a vacancy of F in fluorite CaF₂"], "method": "Every value is calculated by DFT, and not measured, in the plane-wave PAW program VASP 6.6.1. The cell has 120 sites, on a lattice from r²SCAN in our DFT code, with one mean-value k-point, a cutoff of 410 eV and the PAW files Ca_sv, F and H. The start is the lowest state of this charge in an earlier search of many sites, shapes and spins, in r²SCAN and HSE06. Its relaxation is in the meta-GGA r²SCAN, as a closed shell. That state's bonds, charges and core levels are used to choose at most three atoms, within 5.5 Å of the defect. On that structure, r²SCAN, the screened hybrid HSE06 and the GGA PBEsol give each one's binding energy as the difference of two total energies (ΔSCF), without and with a whole core hole. Its electron leaves the cell, the valence electrons relax, and the atoms and the other core electrons are held. The hole has no spin, and there is no spin–orbit coupling. Such an energy holds a constant of the PAW file, so only its shift is given, from a reference in the same supercell. Our own code aligns each cell with the perfect one by its far atoms' core levels, and takes out the potential of a charged defect's images, as Kumagai and Oba's point charges (Phys. Rev. B 89, 195205) in the crystal's calculated static permittivity. Bader charges are from critic2, with the smooth valence density summed in the whole density's basins, so they can differ from all-electron ones. The warm-ups start from neutral atoms' density, which in a charged cell draws a harmless warning from VASP's mixer (BRMIX).", "definitions": "A positive shift is to a higher binding energy. It's that between two peaks of one sample, with one Fermi level, in the limit of few defects. A defect that moves the Fermi level also moves all the peaks together, which isn't counted. A charged defect's own potential is counted, with no screening by free carriers or by a nearby defect of the other sign. The initial-state part is from the Kohn–Sham core level in the ground state, and the screening part is the rest, which is negative where the electrons screen the hole better than at the reference. The final state is the one that an SCF with a closed shell reached, and there are no satellites, widths or intensities. Few atoms lie beside a dilute defect, so a shift doesn't show that its peak could be seen. A small v is a vacancy.", "lab_check": "This method missed its lab check, whose mark was a mean miss of 25%. On 36 shifts of a host's atom with one or two known bonds changed, r²SCAN's mean miss was 0.63 eV, or 56% of the measured shifts' mean size (59% in HSE06 and 52% in PBEsol). Of the 34 that were measured at 0.3 eV or more, it gave 33 the right sign and 1 almost no shift, but it gave the smaller shift of Si–H in silicon the wrong sign. All are lines of O, C, Si, Ge or As, so no metal's line was checked, and none was measured at a lone defect in a bulk crystal. They are of the same bond at a surface, at an interface or in a film, where its strain, screening and charge differ. Our shift was too large in 13 of the 14 where our defect was charged (mostly O–H), and too small in 15 of the 22 where it was neutral. On 6 shifts between two forms of a guest, mostly in heavily doped or implanted samples, r²SCAN's mean miss was 2.55 eV (89%), with every sign right. Most of that miss is from two shifts in SiO₂ between forms of opposite charge, which it made about 2.5 times too large.", "known_error": "In our tests in r²SCAN, a cell about twice as large moved 35 shifts at 16 charged defects by a mean 0.02 eV (1.5% of their mean size) and at most 0.08, and 12 shifts at 6 neutral ones by a mean 0.04 eV (6%) and at most 0.15, at a deep defect in silicon. A cutoff of 600 eV with harder PAW files for the light elements moved 20 shifts by a mean 0.01 eV (0.7%). Like atoms' core levels in the perfect cells differ by up to 0.04 eV, and mostly by under 0.01, so a shift of under 0.1 eV means little. Searching 61 defects again, with three times the random moves, found a lower state at 7 of their 183 stable charges (4%).", "notes": ["The H fills the vacancy, so this is simply H on that site.", "H has no core level."], "lines": [{"line": "Ca 2p", "atom": "Ca4", "which": "the Ca whose bonds the defect changes most, or one of several such, which is on or near a site of its own, 2.4 Å from the nearest part of the defect", "neighbours_in_r²SCAN": "1 H at 2.35 Å and 7 F at 2.35 to 2.36 Å", "Bader_charge_in_r²SCAN_e": 1.67, "against": "the line of Ca in the perfect crystal", "shift_eV": {"r²SCAN": -0.27, "HSE06": -0.28, "PBEsol": -0.27}, "agreement_between_methods": "The three methods agree on the sign. They span 0.01 eV, or 4% of their mean size.", "parts_in_r²SCAN_eV": {"initial_state": -0.04, "screening": -0.23}, "alignment_and_images_included_in_r²SCAN_eV": -0.03, "reference_sites_in_r²SCAN": [{"neighbours": "8 F at 2.35 Å", "Bader_charge_e": 1.69}]}, {"line": "F 1s", "atom": "F11", "which": "of the F at and around the defect, the one with the largest initial-state shift, which is on or near a site of its own, 2.7 Å from the nearest part of the defect", "neighbours_in_r²SCAN": "4 Ca at 2.35 to 2.36 Å", "Bader_charge_in_r²SCAN_e": -0.85, "against": "the line of F in the perfect crystal", "shift_eV": {"r²SCAN": -0.04, "HSE06": -0.04, "PBEsol": -0.03}, "agreement_between_methods": "The three methods agree that it's within 0.1 eV of zero. They span 0.01 eV.", "parts_in_r²SCAN_eV": {"initial_state": 0.04, "screening": -0.08}, "alignment_and_images_included_in_r²SCAN_eV": -0.03, "reference_sites_in_r²SCAN": [{"neighbours": "4 Ca at 2.35 Å", "Bader_charge_e": -0.85}]}], "structure_in_r²SCAN": {"shape": "One H lies on a 4-fold site of F, with 4 Ca at 2.35 Å and 6 F at 2.71 Å.", "largest_force_eV_per_Å": 0.03, "triplet_above_the_closed_shell_at_this_structure_and_k_point_eV": 6.36, "nearest_and_most_shifted_atoms": {"columns": "atom, x, y and z (Å from the defect's middle), Bader charge (e), and initial-state shift (eV; Ca 2p and F 1s) from its own site in the perfect crystal, or for one of the defect's own atoms from its reference", "rows": ["H1 0.001 0.000 0.000 -0.72 –", "Ca2 1.357 1.358 1.357 +1.67 -0.03", "Ca3 1.359 -1.356 -1.361 +1.67 -0.03", "Ca4 -1.361 1.359 -1.358 +1.67 -0.04", "Ca5 -1.359 -1.361 1.358 +1.67 -0.03", "F6 -0.001 -0.001 2.707 -0.85 +0.03", "F7 -2.707 -0.001 -0.001 -0.85 +0.03", "F8 0.001 -0.002 -2.707 -0.85 +0.03", "F9 2.707 -0.001 0.001 -0.85 +0.03", "F10 -0.001 2.707 0.000 -0.85 +0.03", "F11 -0.001 -2.709 -0.001 -0.85 +0.04", "F12 2.720 2.719 0.000 -0.85 +0.00", "F13 0.000 2.720 2.720 -0.85 +0.00", "F14 2.720 -0.001 -2.719 -0.85 +0.00", "F15 0.000 2.719 -2.720 -0.85 +0.00", "F16 -2.720 2.719 -0.001 -0.85 +0.00"]}, "primitive_cell_Å": ["2.7193 -2.7193 0.0000", "-2.7193 0.0000 -2.7193", "2.7193 2.7193 0.0000"], "supercell_matrix": [[-4, -3, -1], [-2, 2, 1], [-2, -3, -4]], "nearest_image_Å": 12.8}, "run_times": ["r²SCAN relaxation in VASP, with core levels and a triplet's single point (120 atoms): 304 s on 16 vCPUs (AMD EPYC).", "r²SCAN relaxation of the perfect cell in VASP, with core levels (120 atoms): 213 s on 16 vCPUs (AMD EPYC).", "r²SCAN single point in VASP, and its Bader charges in critic2, 2 runs (120 atoms): 169 to 225 s each on 16 vCPUs (Intel Xeon).", "r²SCAN single points without a core hole and with each, in VASP, from a semilocal warm-up, 3 runs (120 atoms): 444 to 632 s each on 16 vCPUs (AMD EPYC, Intel Xeon).", "HSE06 single point without a core hole, in VASP, from a semilocal warm-up, 2 runs (120 atoms): 981 to 989 s each on 16 vCPUs (AMD EPYC).", "HSE06 single point with a core hole, in VASP, from a semilocal warm-up, 4 runs (120 atoms): 547 to 835 s each on 16 vCPUs (AMD EPYC, Intel Xeon).", "PBEsol single points without a core hole and with each, in VASP, from a semilocal warm-up, 3 runs (120 atoms): 162 to 300 s each on 16 vCPUs (AMD EPYC, Intel Xeon).", "PBEsol single point without a core hole, in VASP, from a semilocal warm-up (120 atoms): 163 s on 16 vCPUs (AMD EPYC)."]}